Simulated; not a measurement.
{"formula": "Al6Ge5", "space_group": "R-3c", "property": "Raman spectrum", "method": {"name": "harmonic modes at Γ, from force constants, Born charges and Raman tensors by perturbation theory in r²SCAN, with Placzek's formula for a powder's areas at 532 nm and 300 K, off resonance", "program": "The DFT code, with our own scripts for the modes, their symmetries and their areas", "known_error": "In our tests on 40 insulators, half of 110 measured Raman lines were met within 1.4%, and nine in ten within 7%; the line of largest area was the one that is measured strongest in 8 of 10 crystals (whose spectra we took from memory), and no efficiency was set against a measured one."}, "notes": ["Strongest means of largest area. Widths aren't calculated, and a narrow line may stand taller.", "Only a few kinds of bond are examined in naming a mode's motion, so it may also stretch others."], "caution": "Some of these results are doubtful; see the notes after them.", "structure": {"cell": {"a": 11.456, "c": 11.665}, "sites": [["Al", "36f", 0.0763, 0.2388, 0.4091], ["Ge", "12c", 0, 0, 0.1435], ["Ge", "18e", 0.3498, 0, 0.25]], "relaxed_in": "r²SCAN", "starting_structure": "a calculated one from the Materials Project"}, "values": {"lines_allowed_by_symmetry": 16, "strongest_line_cm-1": 213, "strongest_line_percent_of_area": 50, "strongest_line_efficiency_1e-9_per_cm_per_sr": 220000, "total_efficiency_1e-9_per_cm_per_sr": 430000, "lines": [{"frequency_cm-1": 84, "symmetry": "Eg", "area_percent_of_strongest": 5, "kinetic_energy_and_motion": "Ge 73%, Al 27%"}, {"frequency_cm-1": 96, "symmetry": "Eg", "area_percent_of_strongest": 8, "kinetic_energy_and_motion": "Ge 78%, Al 22%"}, {"frequency_cm-1": 106, "symmetry": "A1g", "area_percent_of_strongest": 18, "kinetic_energy_and_motion": "Ge 84%, Al 16%"}, {"frequency_cm-1": 133, "symmetry": "Eg", "area_percent_of_strongest": 7, "kinetic_energy_and_motion": "Ge 78%, Al 22%"}, {"frequency_cm-1": 149, "symmetry": "Eg", "area_percent_of_strongest": 2, "kinetic_energy_and_motion": "Ge 67%, Al 33%"}, {"frequency_cm-1": 177, "symmetry": "Eg", "area_percent_of_strongest": 8, "kinetic_energy_and_motion": "Ge 88%"}, {"frequency_cm-1": 190, "symmetry": "A1g", "area_percent_of_strongest": 2, "kinetic_energy_and_motion": "Al 95%; stretches Al–Ge"}, {"frequency_cm-1": 195, "symmetry": "Eg", "area_percent_of_strongest": 14, "kinetic_energy_and_motion": "Al 89%; stretches Al–Ge"}, {"frequency_cm-1": 213, "symmetry": "A1g", "area_percent_of_strongest": 100, "kinetic_energy_and_motion": "Ge 95%; stretches Ge–Ge"}, {"frequency_cm-1": 215, "symmetry": "Eg", "area_percent_of_strongest": 2, "kinetic_energy_and_motion": "Al 65%, Ge 35%; stretches Al–Ge"}, {"frequency_cm-1": 303, "symmetry": "A1g", "area_percent_of_strongest": 16, "kinetic_energy_and_motion": "Al 89%; stretches Al–Ge"}, {"frequency_cm-1": 308, "symmetry": "Eg", "area_percent_of_strongest": 5, "kinetic_energy_and_motion": "Al 86%; stretches Al–Ge"}, {"frequency_cm-1": 328, "symmetry": "Eg", "area_percent_of_strongest": "<1", "kinetic_energy_and_motion": "Al 92%; stretches Al–Ge"}, {"frequency_cm-1": 338, "symmetry": "Eg", "area_percent_of_strongest": 5, "kinetic_energy_and_motion": "Al 76%, Ge 24%; stretches Al–Ge"}, {"frequency_cm-1": 343, "symmetry": "A1g", "area_percent_of_strongest": 5, "kinetic_energy_and_motion": "Al 96%"}, {"frequency_cm-1": 345, "symmetry": "Eg", "area_percent_of_strongest": "<1", "kinetic_energy_and_motion": "Al 75%, Ge 25%; stretches Al–Ge"}], "optical_modes_by_where_symmetry_allows_them": {"Raman": "5A1g + 11Eg", "infrared": "5A2u + 10Eu", "neither Raman nor infrared": "5A1u + 6A2g"}, "mean_electronic_permittivity": 27.41}, "ground_state": {"method": "r²SCAN", "program": "dft", "energy_above_hull_meV_per_atom": 47, "magnetic_order": "none"}, "notes_on_the_results": {"notes": ["In the vibration at 213 cm⁻¹, with the largest move of an atom taken as 0.1 Å, the first-order changes of length include +0.20 Å for Ge–Ge (2.48 Å long) and −0.02 to +0.01 Å for Al–Ge (2.50 to 2.63 Å long, and changing most at 2.55).", "With a least direct gap of only 0.96 eV in r²SCAN, the Raman strengths are rough, and in our test a gap of 1.2 eV gave ZnO the wrong strongest line. They grow fast as a gap narrows, so any error in the gap shows in them, and a laser of 2.33 eV that is near the real gap, or above it, gives other strengths, by resonance.", "A separate calculation of its harmonic spectrum, by frozen waves, found no imaginary mode at its own wavevectors.", "The remaining notes are on the crystal's structure and ground state.", "At its size, the gap in r²SCAN is typically 20 to 40% too narrow, by our tests, and can be under half the real one."]}, "run_times": {"this_property": ["r²SCAN DFPT Γ-point phonons, permittivity and Born charges with their ground state (22 atoms, 54 k-points, 250-point k-mesh for the density and further k-points of its own for the field's response): 2.5 min on 16 vCPUs (AMD EPYC).", "r²SCAN DFPT Raman tensors and χ⁽²⁾ with their ground state (22 atoms, 3×3×3 k-mesh, 8×8×8 k-mesh for the density and further k-points of its own for the field's response): 33 min on 16 vCPUs (AMD EPYC).", "Together these used 9.6 vCPU-hours."]}}